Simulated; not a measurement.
{"formula": "AgZnPdF6", "space_group": "C2/c", "property": "band gap", "method": {"name": "HSE06, without phonons or spin–orbit coupling", "program": "dft", "known_error": "In our one test on a magnet of a 4d or 5d metal HSE06's gap was about 2 eV wider than the measured one, and in 44 magnetic insulators of 3d metals it missed by 0.7 eV on average."}, "notes": ["Whether the gap is direct is judged in the zone of the magnetic cell, which is twice as large as the crystal's primitive cell and folds its bands.", "The remaining notes are on the crystal's structure and ground state.", "r²SCAN can choose the wrong magnetic order, or give one to a crystal that really has none."], "caution": "The crystal's structure or ground state is in some doubt; see the notes after the results.", "structure": {"cell": {"a": 5.498, "b": 9.176, "c": 10.044, "beta": 90.02}, "sites": [["Ag", "4a", 0, 0, 0], ["Zn", "4e", 0, 0.3248, 0.25], ["Pd", "4e", 0, 0.6627, 0.25], ["F", "8f", 0.1415, 0.4999, 0.6459], ["F", "8f", 0.1628, 0.1802, 0.1351], ["F", "8f", 0.1712, 0.1839, 0.646]], "relaxed_in": "r²SCAN", "starting_structure": "a calculated one from the Alexandria database"}, "values": {"band_gap_eV": 1.77, "gap_type": "indirect", "least_direct_gap_eV": 1.81, "sizes_of_the_largest_moments_within_atomic_spheres_μB": {"Pd": 0.63, "F": 0.11}}, "ground_state": {"method": "r²SCAN", "program": "dft", "energy_above_hull_meV_per_atom": 53, "band_gap_eV": 0.48, "magnetic_order": "antiferromagnetic", "kind_of_order_is_decided_in_this_method": false}, "notes_on_the_results": {"notes": ["The remaining notes are on the crystal's structure and ground state.", "The crystal's relaxation began in space group P-31c with 18 atoms in the primitive cell, and didn't keep that symmetry.", "The magnetic order is undecided, since the states that were compared may fill their orbitals differently.", "Against the structure on which the magnetic orders were first compared, the lowest one's relaxation strains the crystal by up to 2.4% and shifts atoms by up to 0.12 Å."]}, "run_times": {"this_property": ["HSE06 single point with band energies (36 atoms, 16 k-points, bands at 5 k-points, spin-polarised): 43 s on 32 vCPUs (AMD EPYC)."]}}